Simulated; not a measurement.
{"formula": "Cs4SrH6", "space_group": "R-3c", "property": "orbital make-up of the electronic states", "method": {"name": "r²SCAN+rVV10, with Löwdin's projections of the states", "program": "our DFT code", "known_error": "In our tests on 61 crystals, our DFT code and VASP agreed within 0.05 eV on a centre and 1 point on a share nine times in ten, but another choice of orbitals often changes a share by 10 to 60% of itself, and typically moves a centre by 0.1 eV, or by 0.3 for an early metal's d and 0.7 for a metal's p."}, "notes": ["Our DFT code projects the states on free atoms' orbitals, made orthogonal by Löwdin's method, and our own script averages over energy, so counts and shares are approximate.", "A shell's centre is the mean energy of the middle 80% of its filled states, over all its element's atoms, and its marks are the means around their 10% and 90% points. Its count includes its share of the bonds, so a formally empty shell has one too.", "Energies are from the valence-band top, and states are counted down to −12 eV, or −17 for Cs 5p. A shell may have gaps between its marks, so its centre is a mean and needn't be a level. Weight in a distant band can pull a mark far out, and the centre too.", "The shares of the highest filled and the lowest empty state are means over any states that are degenerate with them. Those within 0.3 eV can differ, since a flatter band nearby can outweigh that state.", "The empty d shell of Sr is projected on for the shares, and not for the counts.", "The empty d shell of Cs isn't projected on, so the other atoms' shares take in part of that weight.", "The d shell of Sr is wide enough to take in part of the neighbours' states, so its weight in the filled states can be too high.", "These states are calculated without spin–orbit coupling, which would split Cs 5p.", "The remaining notes are on the crystal's structure and ground state.", "The gap in r²SCAN+rVV10 is typically 20 to 30% too narrow, by our tests."], "caution": "Some of these results are doubtful; see the notes after them.", "values": {"filled_shells": {"Cs 5p": {"electrons_per_atom": 6.0, "centre_eV": -8.07, "lower_mark_eV": -8.5, "upper_mark_eV": -7.8}, "H 1s": {"electrons_per_atom": 1.6, "centre_eV": -0.62, "lower_mark_eV": -1.2, "upper_mark_eV": -0.2}}, "shares_within_0.3_eV_of_the_valence_band_top_percent": {"H 1s": 87, "Sr 4d": 1, "the rest": 12}, "shares_within_0.3_eV_of_the_conduction_band_bottom_percent": {"Sr 4d": 16, "H 1s": 5, "the rest": 80}, "shares_of_the_highest_filled_state_percent": {"H 1s": 93, "the rest": 7}, "shares_of_the_lowest_empty_state_percent": {"Sr 4d": 7, "H 1s": 5, "the rest": 88}}, "structure": {"cell": {"a": 11.797, "c": 14.938}, "sites": [["Cs", "6a", 0, 0, 0.25], ["Cs", "18e", 0.3604, 0, 0.25], ["Sr", "6b", 0, 0, 0], ["H", "36f", 0.0198, 0.1783, 0.4029]], "relaxed_in": "r²SCAN+rVV10", "starting_structure": "a calculated one from the Alexandria database"}, "ground_state": {"method": "r²SCAN+rVV10", "program": "our DFT code", "energy_above_hull_meV_per_atom": 34, "magnetic_order": "none"}, "notes_on_the_results": {"notes": ["The highest energy at which Cs 5p holds most of the states is −7.71 eV, and the next band begins 5.65 eV above that.", "The rest of the states lies in shells that aren't named, such as most elements' outer s, or in no orbital, as between the atoms. At the conduction-band bottom it is so large that the named shells are a poor description. Most metals' empty p shells aren't projected on, so their neighbours' counts and shares take in part of that weight."]}, "run_times": {"this_property": ["Our DFT code, r²SCAN+rVV10 single point with density of states, 2 runs (22 atoms, 3×3×3 k-mesh, 7×7×7 k-mesh for the density of states): 27 to 32 s each on 16 vCPUs (Intel Xeon).", "Of these, the runs added for the analysis of the shells (methods run: r²SCAN+rVV10) used 7.2 vCPU-minutes.", "Of these, the runs added for the analysis of the band edges (methods run: r²SCAN+rVV10) used 8.5 vCPU-minutes.", "A calculation may also rest on runs that weren't added for it."]}}